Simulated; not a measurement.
{"series": "A free film of a compound in the phase non-polar orthorhombic (Pbcn) with (101) faces, 3 layers of cations thick, at its crystal's own lattice, bare", "what_changes": "the compound", "about": "These values are gathered from the members' own records, and the series may have further members that aren't given here. A pair of members is compared in the methods that have both. The methods disagree on it if two put it in opposite orders, each by more than any stated margin, and it's otherwise too close to tell if one is within that margin. Signs are counted likewise. A percentage is null where the mean size is within the margin. Agreement between methods doesn't show that they're right.", "quantities": [{"quantity": "the film's energy over the compound's usual crystal, in meV per cation", "methods_and_checks": ["Single points, in VASP unless another code is named, on r²SCAN+rVV10 structures that the learned potential PET-MAD searched, at 0 K with static nuclei. One-shot HSE06 is HSE06's energy and levels on r²SCAN+rVV10's orbitals, without self-consistency. r²SCAN+rVV10's bare surface energies, as means over Wulff shapes, against 17 measured on oxides, nearly all by calorimetry on powders: 28% off on average (our mark is 25%), and 7 are too large in size; the changes between them are 79% off (mark 50%), and 37 of 49 go the right way. This missed our marks. The measurements disagree too: monoclinic ZrO2 has 3.45 J/m² by its heat of solution (Radha et al., 2009), and 1.93 by that of adsorbing water (Drazin and Castro, 2015). r²SCAN+rVV10's shifts of the outer atoms, against 18 from diffraction on TiO2, Al2O3, MgO and ZnO: 64% off on average (our mark is 40%), and 12 are too large in size; 16 of 18 have the right sign. This missed our marks. A search with twice the effort, from another seed, found a lower form, by over 0.02 J/m², in 0 of 40 bare films that keep their phase. The largest gain was 0.00 J/m², or 0% of their mean surface energy. The records give the forms so found, but a film with no such start may have missed as much."], "members": [{"member": "HfO2", "note": "It has left its phase, as it was cut.", "r²SCAN+rVV10": 1475.6, "r²SCAN": 1271.0, "PBEsol": 1205.4, "LDA": 1444.0, "one-shot HSE06": 1135.6, "HSE06": 1132.4}, {"member": "ZrO2", "note": "It has left its phase, as it was cut. ZrO2's free Pbcn crystal isn't quite a minimum in r²SCAN+rVV10. ", "r²SCAN+rVV10": 1355.2, "r²SCAN": 1168.9, "PBEsol": 1121.1, "LDA": 1349.9, "one-shot HSE06": 1065.3, "HSE06": 1066.1}, {"member": "Hf0.5Zr0.5O2", "note": "It has left its phase, as it was cut.", "r²SCAN+rVV10": 1413.8, "r²SCAN": 1218.0, "PBEsol": 1163.8, "LDA": 1400.6, "one-shot HSE06": 1101.3, "HSE06": 1100.8}], "agreement": {"margin": 3.0, "all methods": {"on_each_member's_sign": {"agree": 3, "disagree": 0}, "on_each_pair's_order": {"agree": 3, "disagree": 0}}, "r²SCAN against r²SCAN+rVV10": {"on_each_member's_sign": {"agree": 3, "disagree": 0}, "on_each_pair's_order": {"agree": 3, "disagree": 0}, "mean_difference": -196.0, "mean_absolute_difference_as_percent_of_the_mean_size": 13.8, "mean_absolute_difference_in_changes_between_members_as_percent_of_their_mean_size": 15.2}, "PBEsol against r²SCAN+rVV10": {"on_each_member's_sign": {"agree": 3, "disagree": 0}, "on_each_pair's_order": {"agree": 3, "disagree": 0}, "mean_difference": -251.0, "mean_absolute_difference_as_percent_of_the_mean_size": 17.8, "mean_absolute_difference_in_changes_between_members_as_percent_of_their_mean_size": 30.0}, "LDA against r²SCAN+rVV10": {"on_each_member's_sign": {"agree": 3, "disagree": 0}, "on_each_pair's_order": {"agree": 3, "disagree": 0}, "mean_difference": -16.7, "mean_absolute_difference_as_percent_of_the_mean_size": 1.2, "mean_absolute_difference_in_changes_between_members_as_percent_of_their_mean_size": 21.8}, "one-shot HSE06 against r²SCAN+rVV10": {"on_each_member's_sign": {"agree": 3, "disagree": 0}, "on_each_pair's_order": {"agree": 3, "disagree": 0}, "mean_difference": -314.0, "mean_absolute_difference_as_percent_of_the_mean_size": 22.2, "mean_absolute_difference_in_changes_between_members_as_percent_of_their_mean_size": 41.6}, "HSE06 against r²SCAN+rVV10": {"on_each_member's_sign": {"agree": 3, "disagree": 0}, "on_each_pair's_order": {"agree": 3, "disagree": 0}, "mean_difference": -315.0, "mean_absolute_difference_as_percent_of_the_mean_size": 22.3, "mean_absolute_difference_in_changes_between_members_as_percent_of_their_mean_size": 44.9}}}, {"quantity": "the film's gap, in eV", "methods_and_checks": ["Single points, in VASP unless another code is named, on r²SCAN+rVV10 structures that the learned potential PET-MAD searched, at 0 K with static nuclei. One-shot HSE06 is HSE06's energy and levels on r²SCAN+rVV10's orbitals, without self-consistency. The crystals' ionisation energies in HSE06, one-shot or self-consistent, against 9 from photoemission on oxides and GaN: 7% off on average (our mark is 10%), and 3 are too large in size; the changes between them are 71% off (mark 50%), and 24 of 27 go the right way. This missed our marks. A search with twice the effort, from another seed, found a lower form, by over 0.02 J/m², in 0 of 40 bare films that keep their phase. The largest gain was 0.00 J/m², or 0% of their mean surface energy. The records give the forms so found, but a film with no such start may have missed as much. One-shot gaps are wider than self-consistent ones by 10% in TiO2, 32% in CeO2, and within 5% of them in our other compounds that had both."], "members": [{"member": "HfO2", "note": "It has left its phase, as it was cut.", "r²SCAN+rVV10": 4.59, "one-shot HSE06": 5.67, "HSE06": 5.54}, {"member": "ZrO2", "note": "It has left its phase, as it was cut. ZrO2's free Pbcn crystal isn't quite a minimum in r²SCAN+rVV10. ", "r²SCAN+rVV10": 4.33, "one-shot HSE06": 5.52, "HSE06": 5.41}, {"member": "Hf0.5Zr0.5O2", "note": "It has left its phase, as it was cut.", "r²SCAN+rVV10": 4.35, "one-shot HSE06": 5.53, "HSE06": 5.42}], "agreement": {"margin": 0.05, "all methods": {"on_each_member's_sign": {"agree": 3, "disagree": 0}, "on_each_pair's_order": {"agree": 2, "disagree": 0, "too_close_to_tell": 1}}, "one-shot HSE06 against r²SCAN+rVV10": {"on_each_member's_sign": {"agree": 3, "disagree": 0}, "on_each_pair's_order": {"agree": 2, "disagree": 0, "too_close_to_tell": 1}, "mean_difference": 1.15, "mean_absolute_difference_as_percent_of_the_mean_size": 26.0, "mean_absolute_difference_in_changes_between_members_as_percent_of_their_mean_size": 42.3}, "HSE06 against r²SCAN+rVV10": {"on_each_member's_sign": {"agree": 3, "disagree": 0}, "on_each_pair's_order": {"agree": 2, "disagree": 0, "too_close_to_tell": 1}, "mean_difference": 1.03, "mean_absolute_difference_as_percent_of_the_mean_size": 23.4, "mean_absolute_difference_in_changes_between_members_as_percent_of_their_mean_size": 50.0}}}]}